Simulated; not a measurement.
{"property": "formation energy and charge levels of a defect in a 2D semiconductor or insulator", "host": "monolayer MoTe₂ (2H)", "formula": "MoTe2", "defect": "O on a site of Te beside O on a site of Te across the layer", "symbol": "O_Te–O_Te(across)", "series": ["Atoms on a site of Te, beside another of the same across the layer, in monolayer MoTe₂, with what is put in changing", "Monolayers with O on the site of an anion beside O on the site of an anion across the layer, with the host changing"], "method": "Plane-wave PAW DFT in our DFT code, on a free-standing monolayer that repeats only in its plane, with no symmetry and no vibrations. r²SCAN+rVV10 made 61 rough relaxations in a cell of 36 sites at one k-point, from different sites, remade bonds, random moves and net spins, and from the lowest neutral shapes among 120 relaxations in the learned potential PET-MAD and in another. r²SCAN+rVV10 relaxed the lowest few at each charge in the main cell of 108 sites at Γ, and HSE06, which has no dispersion here, relaxed the lowest few of those, and each charge's shape at the next. r²SCAN+rVV10 also tried HSE06's lowest. rev-vdW-DF2 relaxed only r²SCAN+rVV10's lowest, or failing that HSE06's. Each of these three functionals has its own lattice, which is held. Forces were brought under 0.025 eV/Å. The charges from −2 to +2 were tried. The screened hybrid is a single point on HSE06's structure. It is r²SCAN with a share of exact exchange that follows the sheet's calculated screening, from 5% at short range to 100% at long range. Spin–orbit coupling is only in the values that name it, which are single points with any moment along the normal. Each listed charge's lowest state in the main cell was tested by our DFT code's search for lower electronic states. A charged cell is corrected to a lone defect by our own form of the dielectric-slab correction (after Komsa and others, Phys. Rev. X 4, 031044), with r²SCAN+rVV10's static polarisabilities and the far atoms' potentials.", "lab_check_and_known_error": "This kind missed its lab check for levels, sites and ionisation energies, and passed it for the type of doping. The levels were measured by tunnelling in Mo and W dichalcogenides on substrates, while these sheets are free, and are themselves uncertain by 0.1 to 0.35 eV. With spin–orbit shifts added, HSE06's one-electron levels missed 21 measured depths by 0.30 eV on average (14% of the gap, against a mark of 10%), mostly by being shallower, and ordered 87% of clearly different pairs rightly. Its charge transition levels missed 12 by 0.29 eV (15%), the screened hybrid's by 0.27 (14%), and both ordered only 55% rightly. HSE06 had the measured type of doping in 24 of 26 cases, and the site, shape or spin in 10 of 14, some of them measured on thicker crystals, and two hosts' ionisation energies missed by 3% on average. Before doubtful measurements were set aside those were 25 of 29, 10 of 15 and, for three hosts, 6%. No formation energy was checked against a measurement. In r²SCAN+rVV10, and mostly in Mo and W dichalcogenides, a cell about twice as large moved formation energies and levels by 0.02 eV on average (under 1% of the mean energy or gap), though a shallow carrier's can move by 0.2. In that functional VASP repeated 49 formation energies to 0.02 eV on average (0.7% of their mean size), and 99 levels to under 0.01 eV (0.3% of the gap). In 59 cases from across this kind, a search with three times the starts found an HSE06 state that was over 0.1 eV lower (4% of a typical gap) at 10 of 195 charges, by up to 0.85 eV, though at none in a Mo or W dichalcogenide.", "definitions": "A defect counts as named while its guests stay near their sites and no other atom leaves its own by most of a bond. Other defects of the same atoms, such as swaps, weren't searched in full. Charge transition levels are thermodynamic, between the lowest shapes and spins found at each charge, and include the weakly screened energy of charging a sheet in vacuum. Of the band gaps, only the screened hybrid's and G₀W₀'s have that energy too, so a level just beyond another method's edge (a negative depth) can be inside a free sheet's gap. The screened hybrid's depths can be a few tenths of an eV too large, as its gap is mostly wider than G₀W₀'s and lacks spin–orbit coupling. A substrate or a dielectric would narrow the gap, and make donors and acceptors shallower. A carrier spreads over the cell if its mean weight on the outer half of the atoms is over 60% of that on all. A charge that is only such a carrier isn't counted, and a method that doesn't hold a charge has no value for its levels. A defect that is positive at mid-gap acts as a donor, and one that is negative as an acceptor, while a neutral one may still be a deep trap. There two charges are given where a level lies within 0.1 eV, and a neutral defect's spread carrier counts as given up. The screening length is 2π times the in-plane polarisability. One-electron levels are Kohn–Sham eigenvalues above that method's valence band, aligned by the far atoms with no charge correction. They're among the ten bands on either side of the last filled one, less those that spread over the cell. Without spin or spin–orbit coupling each holds two electrons. HSE06's solid reservoirs have r²SCAN+rVV10's cells, which are scaled to its own minimum unless they hold layers, chains or molecules. In a limit that is rich in one of the host's elements, the monolayer sets the other's, and no further compound is considered. A method in which the monolayer is unstable against its elements has no such limits. Heights count from the bent sheet, and nearest atoms are in Å from the defect's middle, with z along the normal. Moments are Hirshfeld's. A small v is a vacancy.", "notes": ["At the charge +2, r²SCAN+rVV10 didn't hold a further hole at the defect.", "At the charge +1, r²SCAN+rVV10 didn't hold a further hole at the defect.", "In HSE06 the level to the charge -2 lies well inside the conduction band, and isn't listed."], "host_values": {"lattice_constants_Å": {"HSE06": [3.512], "r²SCAN+rVV10": [3.54], "rev-vdW-DF2": [3.538]}, "bonds_in_HSE06_Å": {"Mo–Te": [2.7]}, "band_gap_eV": {"HSE06": 1.57, "screened hybrid": 1.9, "r²SCAN+rVV10": 1.17, "rev-vdW-DF2": 1.11, "r²SCAN+rVV10 with spin–orbit coupling": 1.04, "G₀W₀ from r²SCAN, on HSE06's structure": 1.67}, "valence_band_from_the_vacuum_eV": {"HSE06": -5.22, "screened hybrid": -5.4, "r²SCAN+rVV10": -5.08, "rev-vdW-DF2": -5.08, "r²SCAN+rVV10 with spin–orbit coupling": -4.95}, "static_screening_length_in_r²SCAN+rVV10_Å": 67.6, "carriers_trapped_by_the_perfect_sheet": {"about": "In the same cells and methods, the sheet with no defect was searched for a pair of holes or of electrons that traps itself, from joined atoms and broken bonds, and in HSE06 for a single carrier, from a few distortions. A positive depth means that they are lower trapped than in the band, and a negative one that the state is metastable. No barrier to trapping was calculated, and none of this was checked against a measurement.", "states": [{"carriers": "an electron", "structure_in_HSE06": "No bond is made or broken. The largest moment is 0.78 μB, on Mo.", "transition": "(0/-1)", "below_the_conduction_band_eV": {"HSE06": -0.06, "screened hybrid": 0.02}}, {"carriers": "two electrons", "structure_in_HSE06": "No bond is made or broken. The largest moment is 0.80 μB, on Mo.", "transition": "(0/-2)", "below_the_conduction_band_eV": {"HSE06": -0.33, "screened hybrid": -0.24}}]}, "formation_energy_eV_per_formula_unit": {"HSE06": -1.0, "r²SCAN+rVV10": -0.66, "rev-vdW-DF2": -0.53}}, "formation_energy_when_neutral_eV": {"from O₂ gas and solid Te (P3_121)": {"HSE06": -3.24, "r²SCAN+rVV10": -4.09, "rev-vdW-DF2": -4.22}, "on the two limits": "They are lower bounds, since a guest's own compounds with the host's elements may form first, which can raise them by several eV.", "Mo-rich, with O from O₂ gas": {"HSE06": -4.24, "r²SCAN+rVV10": -4.76, "rev-vdW-DF2": -4.75}, "Te-rich, with O from O₂ gas": {"HSE06": -3.24, "r²SCAN+rVV10": -4.09, "rev-vdW-DF2": -4.22}}, "energy_to_part_it_into_its_two_neutral_defects_eV": {"HSE06": 0.44, "r²SCAN+rVV10": 0.4, "rev-vdW-DF2": 0.32}, "charge_with_the_Fermi_level_at_mid_gap": {"HSE06": "0", "screened hybrid": "0", "r²SCAN+rVV10": "0", "rev-vdW-DF2": "0"}, "charges_stable_within_the_gap": {"HSE06": [0, -1], "screened hybrid": [0, -1]}, "charge_transition_levels": [{"transition": "(0/-1)", "from_the_vacuum_eV": {"HSE06": -3.84, "screened hybrid": -3.75, "r²SCAN+rVV10": -3.83, "r²SCAN+rVV10 with spin–orbit coupling": -3.81}, "above_the_valence_band_eV": {"HSE06": 1.37, "screened hybrid": 1.65, "r²SCAN+rVV10": 1.25, "r²SCAN+rVV10 with spin–orbit coupling": 1.13}, "below_the_conduction_band_eV": {"HSE06": 0.2, "screened hybrid": 0.26, "r²SCAN+rVV10": -0.07, "r²SCAN+rVV10 with spin–orbit coupling": -0.09}}], "agreement_of_the_methods": "HSE06, r²SCAN+rVV10 and rev-vdW-DF2 agree on the sign of the formation energy from the elements, and span 0.98 eV, or 23% of the largest. HSE06, screened hybrid, r²SCAN+rVV10 and rev-vdW-DF2 agree on its charge at mid-gap. From the vacuum, the 3 functionals' (0/-1) levels span 0.09 eV, or 6% of HSE06's gap.", "states": [{"charge": 0, "method": "HSE06", "net_spin_μB": 0, "structure": "One O lies 0.63 Å inwards from a site of Te, with 3 Mo at 2.04 Å. One O lies 0.64 Å inwards from a site of Te, with 3 Mo at 2.04 Å. The two sites are 3.58 Å apart, one above the other. Of the host's atoms, these have drawn together: Mo–Mo from 3.51 to 2.92 Å (×3). The O and the other O are 2.31 Å apart.", "Bader_charges_e": ["O -1.09", "O -1.09"], "one_electron_levels_in_the_gap_eV": {"HSE06": [], "r²SCAN+rVV10 with spin–orbit coupling": []}, "nearest_atoms": ["O 0.00 0.00 1.16", "O 0.00 0.00 -1.15", "Mo 0.00 -1.68 0.00", "Mo -1.46 0.84 0.00", "Mo 1.46 0.84 0.01", "Te -1.67 -2.94 -1.77", "Te -1.71 2.92 -1.77", "Te 1.67 -2.94 -1.77", "Te 3.38 0.02 1.78", "Te 1.71 2.91 -1.76", "Te -3.38 0.02 -1.77", "Te -1.71 2.92 1.77", "Te 1.67 -2.94 1.77", "Te 3.38 0.02 -1.76", "Te 1.71 2.92 1.77", "Te -3.38 0.02 1.77", "Te -1.67 -2.94 1.77", "Mo 0.00 4.01 0.00", "Mo -3.47 -2.01 0.00", "Mo 3.47 -2.01 0.01"]}, {"charge": -1, "method": "HSE06", "net_spin_μB": 1, "structure": "One O lies 0.62 Å inwards and 0.14 Å sideways from a site of Te, with 3 Mo at 2.03 Å. One O lies 0.62 Å inwards and 0.14 Å sideways from a site of Te, with 3 Mo at 2.03 Å. The two sites are 3.58 Å apart, one above the other. Of the host's atoms, these have drawn together: Mo–Mo from 3.51 to 2.88 Å (×2) and Mo–Mo from 3.51 to 2.92 Å. The O and the other O are 2.33 Å apart.", "largest_moments_μB": ["Mo 0.87", "Mo 0.16", "Mo 0.16", "Mo 0.12", "Mo -0.09", "Mo -0.09"], "Bader_charges_e": ["O -1.09", "O -1.09"], "one_electron_levels_in_the_gap_eV": {"HSE06": ["0.59: up, filled, 77% on Mo, 19% on Te", "0.19: down, filled, 72% on Mo, 27% on Te"], "r²SCAN+rVV10 with spin–orbit coupling": ["0.68: filled"]}, "charge_correction_eV": 0.65, "nearest_atoms": ["O 0.00 0.00 1.16", "O 0.00 0.00 -1.17", "Mo -0.04 -1.66 -0.01", "Mo 1.42 0.86 -0.01", "Mo -1.45 0.84 -0.01", "Te -1.77 -2.85 1.76", "Te 1.59 2.96 1.76", "Te 1.59 2.96 -1.77", "Te -1.77 -2.85 -1.77", "Te 3.31 0.07 1.78", "Te 1.60 -2.90 1.78", "Te 1.60 -2.91 -1.79", "Te 3.31 0.07 -1.79", "Te -3.52 0.15 1.71", "Te -1.88 2.97 1.71", "Te -1.89 2.97 -1.72", "Te -3.52 0.14 -1.72", "Mo 3.39 -1.95 0.00"], "next_states_found": [{"higher_by_eV": {"HSE06": 0.15}, "net_spin_μB": 1, "structure": "One O lies 0.63 Å inwards and 0.06 Å sideways from a site of Te, with 3 Mo at 2.03 Å. One O lies 0.63 Å inwards and 0.06 Å sideways from a site of Te, with 3 Mo at 2.03 Å. The two sites are 3.58 Å apart, one above the other. Of the host's atoms, these have drawn together: Mo–Mo from 3.51 to 2.88 Å and Mo–Mo from 3.51 to 2.90 Å (×2). The O and the other O are 2.32 Å apart."}]}], "run_times": ["r²SCAN+rVV10 single point in our DFT code (36 atoms): 14 s on 4 vCPUs (AMD EPYC).", "r²SCAN+rVV10 rough relaxations of the search, up to eight in turn, in our DFT code, 13 runs (36 atoms): 92 to 733 s each on 4 vCPUs (AMD EPYC 9755).", "relaxations with a learned potential, and not DFT (36 atoms): 9 s on one shared H100.", "relaxations with the learned potential PET-MAD, and not DFT (36 atoms): 94 s on 16 vCPUs (AMD EPYC).", "r²SCAN+rVV10 single point in our DFT code, 4 runs (108 atoms): 46 to 371 s each on 16 vCPUs (AMD EPYC, AMD EPYC 9755).", "r²SCAN+rVV10 relaxation in our DFT code, 8 runs (108 atoms): 143 to 532 s each on 16 vCPUs (AMD EPYC 9755, Intel Xeon 6975P-C).", "HSE06 single point in our DFT code (108 atoms): 408 s on 16 vCPUs (AMD EPYC).", "HSE06 relaxation in our DFT code, 5 runs (108 atoms): 17 to 73 s each on one H100.", "HSE06 search for a lower electronic state in our DFT code, 3 runs (108 atoms): 91 to 338 s each on one H100.", "r²SCAN+rVV10 search for a lower electronic state in our DFT code, 2 runs (108 atoms): 1,039 to 1,673 s each on 16 vCPUs (AMD EPYC 9755, Intel Xeon Platinum 8375C).", "screened hybrid single point in our DFT code (108 atoms): 43 s on one H200.", "screened hybrid single point with a search for a lower electronic state in our DFT code, 3 runs (108 atoms): 59 to 242 s each on one H100.", "rev-vdW-DF2 single point in our DFT code (108 atoms): 52 s on 16 vCPUs (AMD EPYC).", "rev-vdW-DF2 relaxation with a search for a lower electronic state in our DFT code, 3 runs (108 atoms): 169 to 765 s each on 16 vCPUs (AMD EPYC 9755, Intel Xeon 6975P-C).", "r²SCAN+rVV10 spin–orbit single point in our DFT code (108 atoms): 17 s on one H100.", "r²SCAN+rVV10 spin–orbit single point with a search for a lower electronic state in our DFT code, 2 runs (108 atoms): 26 to 87 s each on one H100."]}